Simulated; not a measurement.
{"formula": "Ba2PbCeO6", "space_group": "P2_1/c", "property": "Bader charges", "method": {"name": "r²SCAN, with Bader's analysis of the density", "program": "our DFT code", "known_error": "In our tests on over 100 crystals, our DFT code's and VASP's mean charges of an element differed by 0.01 e in the median, and by about 0.3 e at most, in perchlorates, where our DFT code's match a calculation with all the electrons."}, "notes": ["A Bader charge is not an oxidation state: in a salt it's usually smaller, and in an alloy it also counts how the atoms share the space.", "Our own script averages the atoms' charges, and gives any maximum of the density on a bond between two like atoms of a non-metal or metalloid to those atoms.", "The values leave out spin–orbit coupling.", "The remaining notes are on the crystal's structure and ground state.", "The gap in r²SCAN is typically 20 to 30% too narrow, by our tests.", "With spin–orbit coupling a gap in r²SCAN is usually too narrow, so it needn't be nearer the real one than the gap without."], "structure": {"cell": {"a": 6.179, "b": 6.14, "c": 10.634, "beta": 125.38}, "sites": [["Ba", "4e", 0.2441, 0.0107, 0.7491], ["Pb", "2a", 0, 0, 0], ["Ce", "2d", 0.5, 0, 0.5], ["O", "4e", 0.1975, 0.2371, 0.4655], ["O", "4e", 0.2264, 0.7332, 0.4651], ["O", "4e", 0.3118, 0.0064, 0.2471]], "relaxed_in": "r²SCAN", "starting_structure": "a calculated one from the Alexandria database"}, "values": {"mean_charges_e": {"Ba": 1.59, "Pb": 2.1, "Ce": 2.31, "O": -1.27}, "mean_basin_volumes_Å3": {"Ba": 23.9, "Pb": 13.6, "Ce": 15.1, "O": 14.7}}, "ground_state": {"method": "r²SCAN", "program": "our DFT code", "energy_above_hull_meV_per_atom": 0, "magnetic_order": "none"}, "run_times": {"this_property": ["Our DFT code, r²SCAN single point with Bader charges (20 atoms, 108 k-points): 20 s on 16 vCPUs (Intel Xeon)."]}}